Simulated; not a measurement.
{"formula": "FeSO4", "space_group": "Pnma", "property": "relaxed structure and ground state", "method": {"name": "PBE0", "program": "dft", "in_general": "The crystal is relaxed with density functional theory in a plane-wave PAW code, using PBE0, a hybrid functional with a quarter of exact exchange, with spin. DFT starts from a learned potential's guess (PET-MAD or PET-OMat) where that lies near the starting structure, and from the starting structure too where the guess goes far. A few collinear magnetic orders are tried wherever a moment survives, and the relaxation keeps the starting symmetry unless such an order lowers it. All this is at 0 K, for perfectly ordered crystals, without zero-point energy, spin–orbit coupling, a Hubbard U or long-range dispersion forces. Here r²SCAN relaxes each crystal first and searches its magnetic orders. PBE0 then relaxes it again on a coarser k-mesh, and its energy is corrected to the usual mesh by the change that r²SCAN shows between the two. In HSE06, where we tested it, that leaves an error of about 2 meV per atom in an insulator, and up to 20 in a metal. Where both functionals give a crystal no moments and a gap of over 0.15 eV, and r²SCAN shows that the coarser mesh displaces its structure, that is corrected in the same way."}, "structure": {"cell": {"a": 8.726, "b": 6.852, "c": 4.833}, "sites": [["Fe", "4a", 0, 0, 0], ["S", "4c", 0.1767, 0.25, 0.4728], ["O", "4c", 0.1188, 0.25, 0.7596], ["O", "4c", 0.3474, 0.25, 0.4684], ["O", "8d", 0.1249, 0.0728, 0.3323]], "relaxed_in": "PBE0", "starting_structure": "a measured one from the Crystallography Open Database", "before_relaxation": {"space_group": "Pnma", "cell": {"a": 8.704, "b": 6.801, "c": 4.787}, "sites": [["Fe", "4a", 0, 0, 0], ["S", "4c", 0.1782, 0.25, 0.4766], ["O", "4c", 0.1222, 0.25, 0.7681], ["O", "4c", 0.3496, 0.25, 0.4686], ["O", "8d", 0.1259, 0.0708, 0.3377]]}}, "values": {"volume_Å3_per_atom": 12.04, "density_g_per_cm3": 3.49, "formation_energy_eV_per_atom": -1.577, "band_gap_eV": 4.87, "least_direct_gap_eV": 4.87, "magnetic_order": "antiferromagnetic", "net_spin_moment_μB_per_formula_unit": 0.0, "largest_atomic_spin_moment_μB": 3.44}, "measured": ["Measured at an unlisted temperature: a = 8.704 Å, b = 6.801 Å and c = 4.787 Å (Weil, Acta Crystallographica E, 2007; COD 2216658). The relaxed volume is 2.0% larger. In the measured cell, the relaxed fractional coordinates put every atom within 0.05 Å of its measured place."], "notes_on_the_results": {"notes": ["Relaxed FeSO₄: space group Pnma, 24 atoms in the primitive cell, 12.04 Å³ per atom, 3.49 g/cm³", "Neighbours: Fe has 6 O (2 at 2.00, 2 at 2.17 and 2 at 2.31 Å) [FeO₆ octahedron, uneven bonds, angles 74 to 106°]. S has 4 O (2 at 1.46, 1 at 1.48 and 1 at 1.49 Å). O1 has 1 S at 1.48 Å and 2 Fe at 2.31 Å. O2 has 1 S at 1.49 Å and 2 Fe at 2.17 Å. O3 has 1 S at 1.46 Å and 1 Fe at 2.00 Å (S–O–Fe 138°). The shortest Fe–Fe distance is 3.43 Å.", "Formation energy: −1.577 eV per atom, from ferromagnetic bcc Fe (space group Im-3m), orthorhombic S₈ (space group Fddd) and O₂ molecules.", "Magnetism: antiferromagnetic, with no net moment. Spins are parallel out to 3.43 Å, and opposed in all of the Fe–Fe pairs at 4.83 Å and in half at 4.99 Å. The spins form (001) layers 2.4 Å apart, two up and two down. The moments within atomic spheres, whose radii are about 0.4 of each atom's shortest bond and so grow with it, are Fe ±3.44, O2 ±0.04 μB. r²SCAN searched the magnetic orders from 16 collinear starts, and its best with opposed spins was then relaxed in PBE0, as were parallel spins. In PBE0 it lies 3.8 meV per Fe below them. In r²SCAN itself, the best order with opposed spins lies 7.7 meV per Fe below parallel spins.", "r²SCAN had relaxed the crystal to 11.81 Å³ per atom.", "Band gap (PBE0): 4.87 eV, direct. That is in the zone of the magnetic cell, which is twice as large as the crystal's primitive cell and folds its bands. On this structure r²SCAN's gap is 1.13 eV, and direct."]}, "run_times": {"this_calculation": ["r²SCAN single point, 14 runs: from 5 s (24 atoms, 24 k-points, light settings) to 54 s (24 atoms, 144 k-points, spin-polarised) on 4 vCPUs, summing to 4.7 min.", "r²SCAN single point, 12 runs (spin-polarised): from 4 s (24 atoms, 24 k-points, light settings) to 55 s (48 atoms, 72 k-points) on 16 vCPUs, summing to 3.3 min.", "r²SCAN relaxation (24 atoms, 36 k-points, spin-polarised, 7 steps): 11 s on 16 vCPUs (AMD EPYC).", "PBE0 single point, 2 runs (48 atoms, spin-polarised): 2.4 min (3×3×3 k-mesh) and 2.7 min (12 k-points) on 32 vCPUs (AMD EPYC).", "PBE0 single point (24 atoms, 24 k-points, spin-polarised): 79 s on 16 vCPUs (Intel Xeon).", "PBEsol+U single point, 4 runs (spin-polarised): from 8 s (24 atoms, 12 k-points) to 18 s (48 atoms, 8 k-points) on 4 vCPUs, summing to 51 s.", "PBEsol+U search for the lowest filling of the orbitals (48 atoms, 8 k-points, spin-polarised, light settings): 74 s on 16 vCPUs (AMD EPYC).", "PBEsol+U search for the lowest filling of the orbitals (24 atoms, 12 k-points, spin-polarised, light settings): 65 s on 4 vCPUs (Intel Xeon 6975P-C).", "PBE0 single point (48 atoms, 12 k-points, spin-polarised): 6.2 min on 32 vCPUs (AMD EPYC).", "PBE0 single point (24 atoms, 24 k-points, spin-polarised): 2.7 min on 16 vCPUs (AMD EPYC).", "PBE0 relaxation (48 atoms, 12 k-points, spin-polarised, 7 steps): 4.7 min on 32 vCPUs (AMD EPYC).", "PBE0 relaxation (24 atoms, 24 k-points, spin-polarised, 7 steps): 5.1 min on 16 vCPUs (Intel Xeon).", "r²SCAN single point with band energies, 2 runs (48 atoms, 72 k-points, spin-polarised): 28 s (bands at 4 k-points) and 84 s (bands at 39 k-points) on 16 vCPUs (AMD EPYC).", "Together these used 13 vCPU-hours."]}}